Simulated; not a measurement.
{"molecule": "Zn(OH)(acac)", "what": "The cross section and rate for the ionisation of (acetylacetonato)(hydroxo)zinc by electrons, with its polarisability, in the gas", "formula": "C5H8O3Zn", "ligands": {"OH": "hydroxo", "acac": "acetylacetonato"}, "about": "Each species is calculated as one molecule in vacuum, in its lowest form found. Molecules are chosen to fill series, and some have never been made.", "series": ["The ions of M(OH)(acac), in the gas", "The ions of Zn(acac)X, in the gas", "The ions of Zn(OH)X, in the gas", "The ions of Zn(OH)₂₋ₙ(acac)ₙ, in the gas"], "method": {"structure": "The lowest form found of the neutral, a singlet, from starts that the learned potential OrbMol-v2 proposed. It was relaxed in ωB97X-D3(BJ), in PySCF.", "cross_section": "The binary-encounter-Bethe (BEB) model of Kim and Rudd (Phys. Rev. A 50, 3954), a formula with no fitted constant, on the binding and kinetic energies of Hartree–Fock orbitals from PySCF 2.15.1. Those are in def2-TZVP. The level with the largest share (99%) of the orbital that ωB97X-D3(BJ)'s ion lacks is moved to ωB97M-V's vertical ionisation energy, as is any that lies above that, and the others keep Hartree–Fock's energies, which are often too deep. The rates depend strongly on those levels, so they're rougher than the peak. It's the total over all the ions that a collision gives, but leaves out excitation followed by autoionisation. Orbitals of like energies are listed together. Atoms beyond Ne have that basis uncontracted, and SBKJC core potentials, after Huo and Kim (Chem. Phys. Lett. 319, 576). Ionisation from those cores is left out.", "on_G₀W₀'s_levels": "The same sum, on ωB97X-D3(BJ)'s orbitals in that basis, with their binding energies from PySCF's G₀W₀ (density-fitted, by analytic continuation), and with no level moved. Each estimates a band of the photoelectron spectrum, without spin–orbit coupling, though beyond about 20 eV a real band often breaks up into satellites. Levels that DFT puts deeper than 40 eV only keep DFT's energies, and are marked so. A level's make-up is Löwdin's, in the free atoms' orbitals.", "dipole_and_polarisability": "ωB97M-V without its VV10 term, in PySCF, with all electrons in x2c-TZVPPall and diffuse functions. The polarisability is the electronic part alone, from the dipole in small static fields."}, "checks_against_measurements": ["On 13 measured peak cross sections of main-group molecules (etchants, CO2 and halides of Si, Ga, Ge and Sn), BEB on Hartree–Fock's levels is off by a mean of 1.54 Å² (20.6%), and it misses the limits that were set beforehand (20% in values, 50% in their differences, and 85% of those with the right sign). Its mean signed error is -9.8%, and its largest is 3.71 Å². Its differences between related molecules are 38% off, and 10 of the 11 that are clearly not zero have the right sign. On those 13, BEB on G₀W₀'s levels is off by 22.7%, and misses the limits too. On 7 more (alcohols, oxides of nitrogen and C2H2), which are too few to judge, the two are off by 12.5% and 20.6%, or 16.1% and 19.5% with a rough value for SiMe4.", "The rates, and the cross sections away from the peak, aren't checked.", "On 240 measured photoelectron bands up to 20 eV, of 50 small closed-shell molecules with no metal (matched in order), G₀W₀ is off by a mean of 0.24 eV (1.6%) and at most 1.0 eV, which passes the limit of 3% that was set beforehand. On 58 measured first bands of closed shells, many with heavy atoms, G₀W₀ is off by a mean of 0.15 eV (1.3%) and at most 0.5 eV, which passes the limit of 3% that was set beforehand. Radicals' aren't checked.", "On 16 measured polarisabilities (of hydrides, halides, three metallocenes and OsO4), ωB97M-V is off by a mean of 0.31 Å³ (3.6%), which passes the limit of 6% that was set beforehand, as do its trends. It had no case like this one, so this counts as unchecked."], "vertical_ionisation_energy_eV": {"ωB97M-V": 9.03, "PBE0-D3(BJ)": 8.85, "r²SCAN-D4": 8.6, "B2GP-PLYP-D3(BJ)": 9.09}, "Hartree–Fock_orbitals_[binding_eV,kinetic_eV,electrons]": [[9.6, 38.0, 2, "moved to the ionisation energy"], [11.7, 62.6, 2], [11.7, 72.0, 2], [12.2, 62.8, 2], [13.5, 57.2, 2], [14.1, 51.4, 2], [14.6, 40.7, 2], [15.0, 41.6, 2], [15.4, 59.9, 2], [15.7, 29.9, 2], [15.9, 51.9, 2], [16.5, 32.1, 2], [16.7, 46.8, 2], [17.0, 34.2, 2], [18.3, 88.2, 2], [18.4, 45.4, 2], [20.0, 134.3, 2], [21.2, 281.4, 4], [21.2, 297.4, 2], [21.5, 189.2, 2], [21.7, 215.2, 2], [22.6, 104.8, 2], [26.4, 37.7, 2], [27.9, 41.2, 2], [29.3, 44.9, 2], [33.6, 73.6, 2], [37.8, 70.1, 4], [105.7, 151.0, 6], [157.9, 79.0, 2], [307.0, 435.9, 10], [558.9, 794.4, 6]], "BEB_cross_section_Å²": {"10 eV": 0.147, "12 eV": 0.49, "15 eV": 1.52, "20 eV": 4.53, "30 eV": 9.8, "50 eV": 15.0, "70 eV": 16.7, "100 eV": 17.1, "200 eV": 14.7, "500 eV": 9.3, "1000 eV": 5.86}, "its_peak": {"eV": 91, "Å²": 17.1}, "BEB_rate_coefficient_for_Maxwellian_electrons_m³_per_s": {"kT = 2 eV": {"value": 3e-16, "with_the_methods'_highest_and_lowest_ionisation_energies": [2.9e-16, 3.7e-16]}, "kT = 3 eV": {"value": 2.4e-15, "with_the_methods'_highest_and_lowest_ionisation_energies": [2.4e-15, 2.7e-15]}, "kT = 5 eV": {"value": 1.7e-14, "with_the_methods'_highest_and_lowest_ionisation_energies": [1.7e-14, 1.8e-14]}, "kT = 10 eV": {"value": 9.8e-14, "with_the_methods'_highest_and_lowest_ionisation_energies": [9.7e-14, 1e-13]}}, "on_G₀W₀'s_levels": {"G₀W₀_levels_[binding_eV,kinetic_eV,electrons,make-up]": [[9.2, 46.8, 2, "57% C 2p, 38% O 2p"], [10.2, 85.1, 2, "69% O 2p, 20% C 2p"], [10.4, 64.7, 2, "91% O 2p"], [11.0, 67.4, 2, "85% O 2p"], [11.8, 63.8, 2, "66% O 2p"], [12.7, 57.8, 2, "56% O 2p, 28% C 2p"], [13.4, 44.1, 2, "43% C 2p, 33% O 2p"], [13.8, 90.6, 2, "34% C 2p, 28% O 2p"], [14.1, 65.8, 2, "34% C 2p, 31% O 2p"], [14.6, 66.1, 2, "35% C 2p, 27% O 2p"], [14.7, 30.8, 2, "56% C 2p, 35% H 1s"], [15.2, 44.5, 4, "54% C 2p, 24% O 2p"], [15.6, 70.3, 2, "54% C 2p"], [15.9, 185.4, 2, "51% Zn 3d"], [16.5, 123.2, 2, "35% C 2p, 32% Zn 3d"], [16.7, 252.0, 4, "80% Zn 3d"], [16.9, 283.6, 2, "93% Zn 3d"], [17.2, 148.8, 2, "44% Zn 3d, 22% O 2p"], [17.8, 129.7, 2, "36% Zn 3d, 29% O 2p"], [18.6, 74.8, 2, "43% O 2p"], [19.8, 52.6, 2, "35% C 2p, 27% C 2s"], [23.0, 38.7, 2, "44% C 2s, 30% C 2p"], [24.3, 41.7, 2, "47% C 2s, 22% C 2p"], [25.1, 45.8, 2, "54% C 2s, 22% C 2p"], [29.0, 74.1, 2, "76% O 2s"], [31.9, 70.6, 4, "58% O 2s"], [90.0, 150.3, 6, "100% Zn 3p", "DFT's"], [137.3, 78.7, 2, "99% Zn 3s", "DFT's"], [280.8, 435.5, 10, "99% C 1s", "DFT's"], [522.7, 793.9, 6, "100% O 1s", "DFT's"]], "BEB_cross_section_Å²": {"10 eV": 0.0982, "12 eV": 0.678, "15 eV": 2.12, "20 eV": 5.73, "30 eV": 11.5, "50 eV": 17.1, "70 eV": 18.9, "100 eV": 19.3, "200 eV": 16.7, "500 eV": 10.6, "1000 eV": 6.7}, "its_peak": {"eV": 92, "Å²": 19.3}, "BEB_rate_coefficient_for_Maxwellian_electrons_m³_per_s": {"kT = 2 eV": 3.8e-16, "kT = 3 eV": 3.1e-15, "kT = 5 eV": 2.1e-14, "kT = 10 eV": 1.2e-13}, "agreement": "Its first level, at 9.21 eV, is 2% above ωB97M-V's vertical ionisation energy. Its peak is 13% above that on Hartree–Fock's levels, and its rate at kT = 3 eV is 28% above theirs."}, "in_ωB97M-V": {"dipole_moment_D": 4.86, "mean_polarisability_Å³": 14.5}, "atoms_in_ωB97X-D3(BJ)_Å": "Zn 0.000 0.000 0.000; O -0.326 1.487 -0.965; H 0.382 1.715 -1.574; C 2.757 -3.106 0.763; C 1.508 -2.265 0.858; O 1.483 -1.248 0.086; C 0.489 -2.639 1.753; C -0.724 -1.950 1.944; C -1.724 -2.471 2.945; O -1.078 -0.886 1.333; H 2.741 -3.967 1.442; H 2.872 -3.456 -0.275; H 3.629 -2.473 0.990; H 0.652 -3.536 2.349; H -1.917 -1.688 3.695; H -2.676 -2.666 2.427; H -1.383 -3.386 3.447", "run_times": ["ωB97X-D3(BJ) relaxations of a neutral species, with its vibrations, and its single points in four functionals and with spin–orbit coupling, and its ions at that structure, its Hartree–Fock orbitals and its dipole in small fields, in PySCF (17 atoms): 885 s on 8 vCPUs (AMD EPYC).", "ωB97X-D3(BJ) single points of a neutral and its cation, with the neutral's Hartree–Fock orbitals and G0W0 levels, in PySCF (17 atoms): 313 s on 8 vCPUs (Intel Xeon)."]}